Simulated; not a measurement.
{"material": "amorphous TeO₂", "defect": "Ta in place of Te", "method": "These results are calculated by density functional theory, in the hybrid HSE06 unless a key names another functional. The film is modelled by 6 periodic cells, with no surface, which were chosen from 8 for a low energy and a wide gap. First the learned potential PET-MAD-S 1.6 quenched them from the melt at about 50 K/ps, with springs to keep hot anions from pairing. r²SCAN then aged each by keeping whichever of over 100 local disturbances lowered it, and r²SCAN+rVV10 relaxed it to zero stress. Plain r²SCAN then relaxed its atoms once more. Each site is a random Te atom of a cell. The film only relaxes about the defect, and isn't melted or annealed with it, so an impurity that was there during growth may be bonded otherwise. Our plane-wave PAW DFT code relaxed each charge at fixed volume and spin, first in r²SCAN (500 eV) from distorted starts and from the neighbouring charges' structures, and then in HSE06 (450 eV) from the best of those, at Γ. Spin–orbit coupling and zero-point motion are left out. Charged cells have Kumagai and Oba's correction, and vertical levels that of Gake et al., both in our own code, with the film's dielectric constants from perturbation theory in r²SCAN, at Γ in one to three of its cells.", "known_error": "In our tests, mostly on vacancies, H and main-group guests in oxides and nitrides, a site's thermodynamic level in HSE06 moved by 0.05 eV in VASP at the same structures (root mean square), by 0.2 in a cell four times as large, and by 0.2 with 60% more starts, which moved a mean of six sites by 0.1. Most hardly moved, and a few by 1 eV or more. Those starts moved HSE06's vertical levels by 0.4 eV, and formation energies in both HSE06 and r²SCAN by 0.2, apart from two sites in Si₃N₄. Where we compared them, HSE06's gaps of such cells lay from about 1.5 eV under measured ones (SiO₂ and AlN) to about 1 over (Nb₂O₅), so whether a level near an edge is in a real film's gap isn't settled.", "check_against_measurements": "In HSE06, eleven vertical levels in amorphous oxides were 0.9 eV from measured absorption, photoemission and detrapping energies (root mean square), which misses our bar of 0.6, though an absorption also has the attraction that these leave out. The error in a change was 1.2 eV, against 2.1 for predicting none. HSE06's thermodynamic levels in two silicate glasses failed against redox potentials in melts: under 80% of pairs were in order, and changes were worse than predicting none. A melt compensates each charge and these cells don't, and the errors follow the defect's charge, by about 1 eV for each unit.", "definitions": "A level is the Fermi level at which two relaxed charges are equal in energy, whatever barrier lies between them. A vertical level keeps the atoms of its first charge, and has no attraction between electron and hole. Each method's edges are its own highest filled and lowest empty levels of the same cell with nothing added. They can be tail states, and they and the film's own traps can lie on the miscoordinated atoms that a fast quench leaves. U is the level at which a charge gains an electron less that at which it loses one. It is given only at sites where every carrier is on or beside the defect, and the spin on the Ta changes in both steps with no bond between anions made or broken, so its mean needn't be the difference of the mean levels. A carrier counts as spread if under about half of it lies in a sphere of 15 atoms' volume. So small a cell can't hold a shallow, hydrogen-like state. A state with no unpaired electron is spin-restricted. Each method has its own state of each charge, which is the lowest that it found, except that one with a spread carrier has to be 0.7 eV lower to count, and one with a carrier trapped elsewhere 0.5 eV. Charges that weren't tried can be lower, as the film itself can trap further carriers. A bond is any contact within 0.45 Å of the covalent radii's sum that no third atom bridges at over 80°. Formation energies have the Fermi level at the method's own valence edge, and exchange atoms with bcc Ta and trigonal Te. They leave out what the glass itself gained, where undoing the defect shows a gain. If the Ta held all the change, its formal valence would be the charge plus 4. An atom's spin or share is that in its Voronoi cell.", "charges_tried": ["+1", "0", "−1"], "site": "1 of 6", "place_angstrom": [2.8, 2.44, 5.76], "bonds_of_the_Te_that_was_there_in_r2scan": "O at 1.86, O at 1.89, O at 2.01, O at 2.27 Å", "the_host_cells_atoms_by_number_of_bonds_in_r2scan": {"O": {"1": 5, "2": 60, "3": 3}, "Te": {"3": 7, "4": 22, "5": 5}}, "structure_before_relaxing_made_from_the_r2scan_host": {"lattice_angstrom": [[11.894, 0.206, -0.217], [0.2, 11.79, -0.19], [-0.205, -0.193, 11.288]], "positions_angstrom": {"O1": [2.21, 4.46, 8.85], "O2": [6.53, 3.97, 1.9], "O3": [2.12, 2.69, 11.15], "O4": [11.1, 4.99, 8.81], "O5": [1.44, 1.17, 5.72], "O6": [6.13, 6.05, 4.78], "O7": [7.76, 10.68, 8.8], "O8": [3.47, 2.15, 4.01], "O9": [0.58, 11.64, 7.72], "O10": [4.04, 11.65, 2.13], "O11": [8.65, 6.11, 3.17], "O12": [6.96, 3.27, 10.67], "O13": [4.02, 6.39, 2.99], "O14": [11.91, 0.46, 3.12], "O15": [9.44, 11.64, 6.74], "O16": [11.29, 5.14, 3.7], "O17": [0.77, 2.65, 7.85], "O18": [10.37, 1.85, 8.34], "O19": [0.16, 1.11, 0.31], "O20": [1.53, 3.84, 5.08], "O21": [10.09, 8.66, 6.51], "O22": [5.46, 8.02, -0.39], "O23": [8.98, 9.39, 4.26], "O24": [7.73, 1.47, 8.66], "O25": [0.63, 7.56, 5.93], "O26": [10.71, 2.7, 3.74], "O27": [9.39, 2.39, 10.83], "O28": [6.33, 3.64, 8.11], "O29": [0.35, 8.3, 0.06], "O30": [11.64, 10.17, 4.73], "O31": [12.02, 7.44, 8.4], "O32": [8.0, 5.2, 6.69], "O33": [4.45, 2.4, 1.49], "O34": [3.13, 10.97, 8.52], "O35": [6.31, 9.31, 4.56], "O36": [0.74, 5.66, 11.02], "O37": [1.7, 5.24, 2.71], "O38": [11.4, 3.94, 1.26], "O39": [2.45, 9.65, 5.96], "O40": [6.12, 10.71, 0.48], "O41": [1.03, 10.29, 10.0], "O42": [5.08, 10.09, 6.92], "O43": [4.25, 8.02, 4.93], "O44": [8.81, 5.07, 0.49], "O45": [7.54, 7.85, 6.52], "O46": [4.6, 9.09, 2.47], "O47": [10.01, 6.34, 5.62], "O48": [10.79, 3.91, 6.27], "O49": [5.95, 3.59, 5.44], "O50": [4.11, 0.69, 6.38], "O51": [7.52, 6.53, 9.45], "O52": [8.77, 10.65, 0.3], "O53": [3.41, 1.8, 8.74], "O54": [6.19, 1.81, 3.61], "O55": [4.81, 6.1, 9.04], "O56": [1.64, 10.48, 1.33], "O57": [2.61, 7.63, 10.27], "O58": [3.59, 5.32, 0.14], "O59": [3.02, 0.16, 11.17], "O60": [1.59, 7.94, 3.24], "O61": [7.55, 11.6, 4.53], "O62": [8.55, 2.24, 5.02], "O63": [9.66, 8.86, 9.7], "O64": [9.25, 0.77, 2.26], "O65": [7.17, 1.32, 0.73], "O66": [2.77, 7.43, 7.61], "O67": [7.71, 7.5, 0.85], "O68": [11.44, 9.77, 2.12], "Te69": [6.1, 5.13, 6.54], "Te70": [9.26, 6.58, 1.53], "Te71": [10.16, 0.87, 3.9], "Te72": [7.91, 9.32, 10.11], "Te73": [1.35, 8.66, 7.29], "Te74": [10.76, 8.46, 4.71], "Te75": [4.12, 7.83, 9.1], "Te76": [2.84, 1.34, 1.45], "Te77": [12.37, 4.76, 7.45], "Te78": [7.64, 11.56, 1.57], "Te79": [4.21, 9.98, 5.25], "Te80": [1.49, 0.18, 9.62], "Te81": [2.44, 6.72, 0.54], "Te82": [5.63, 7.49, 3.6], "Te83": [6.3, 6.21, 10.78], "Te84": [0.64, 3.61, 3.24], "Te85": [5.13, 3.34, 3.06], "Te86": [1.01, 10.26, 3.34], "Te87": [6.88, 1.57, 5.43], "Te88": [11.19, 6.9, 9.94], "Te89": [11.53, 1.53, 6.77], "Te90": [3.37, 3.54, 10.01], "Te91": [9.76, 4.54, 4.77], "Te92": [4.47, 0.24, 8.17], "Te93": [7.79, 9.93, 5.64], "Te94": [7.96, 3.34, 9.02], "Te95": [9.04, 7.0, 7.18], "Te96": [11.92, 10.37, 0.14], "Te97": [2.41, 6.52, 4.06], "Te98": [9.42, 11.98, 8.54], "Te99": [8.15, 3.11, 1.05], "Te100": [4.36, 10.14, 0.96], "Te101": [11.28, 2.83, 10.88], "Ta102": [2.8, 2.44, 5.76]}}, "gap_in_hse06_ev": 4.0, "gap_in_r2scan_ev": 3.18, "levels": [{"charges": "+1/0", "above_valence_edge_in_hse06_ev": 3.11, "below_conduction_edge_in_hse06_ev": 0.89, "above_valence_edge_in_r2scan_ev": 2.56, "notes_on_hse06": ["Here a carrier lies mainly on the film's atoms beyond the defect's first neighbours at charge 0, in a trap that the film has anyway or that the defect made."]}, {"charges": "0/−1", "above_valence_edge_in_hse06_ev": 2.3, "below_conduction_edge_in_hse06_ev": 1.7, "above_valence_edge_in_r2scan_ev": 1.85, "notes_on_hse06": ["Here a carrier lies mainly on the film's atoms beyond the defect's first neighbours at charge 0 and −1, in a trap that the film has anyway or that the defect made."]}, {"charges": "+1/−1", "above_valence_edge_in_hse06_ev": 2.7, "below_conduction_edge_in_hse06_ev": 1.3, "above_valence_edge_in_r2scan_ev": 2.21, "notes_on_hse06": ["Here a carrier lies mainly on the film's atoms beyond the defect's first neighbours at charge −1, in a trap that the film has anyway or that the defect made."]}], "states_in_hse06": [{"charge": "+1", "unpaired_electrons": 0, "lowest_of_the_charges_tried_at_fermi_levels": "below 2.70 eV", "formation_energy_in_r2scan_ev": -7.76, "correction_included_in_hse06_ev": -0.03, "bonds_of_the_added_Ta": "O at 1.83, O at 1.89, O at 1.92, O at 2.08, O at 2.12, O at 2.33 Å", "other_minima": [{"uncorrected_energy_over_this_in_hse06_ev": 0.09, "unpaired_electrons": 0}], "unpaired_electrons_tried_in_either_method": [0], "starts": {"HSE06": 2, "r²SCAN": 11}, "largest_force_ev_per_angstrom": 0.022, "relaxed_positions_of_atoms_that_moved_over_0.15_angstrom": {"O1": [1.97, 4.57, 9.07], "O2": [6.61, 3.81, 2.13], "O4": [11.15, 5.07, 8.96], "O5": [1.43, 1.46, 5.91], "O6": [6.12, 5.81, 4.83], "O7": [7.43, 10.81, 8.7], "O8": [3.31, 2.49, 4.09], "O9": [0.41, 11.76, 7.73], "O10": [4.13, 11.73, 1.98], "O11": [8.37, 6.68, 3.26], "O12": [6.98, 3.31, 10.87], "O13": [3.94, 6.23, 3.06], "O15": [8.76, 11.9, 6.54], "O16": [10.79, 5.28, 3.31], "O17": [0.45, 2.75, 8.01], "O18": [10.07, 1.88, 8.1], "O19": [0.2, 1.0, 0.03], "O20": [2.22, 4.04, 6.4], "O21": [10.08, 8.8, 6.6], "O22": [5.65, 7.66, -0.61], "O23": [9.02, 9.55, 4.36], "O24": [7.57, 1.57, 8.89], "O26": [10.51, 2.63, 3.2], "O28": [6.2, 3.62, 8.3], "O29": [0.65, 8.27, 0.07], "O32": [7.83, 4.41, 6.49], "O33": [4.39, 2.53, 1.55], "O34": [3.14, 11.07, 8.29], "O35": [6.35, 8.99, 4.58], "O37": [1.5, 5.29, 2.76], "O38": [11.76, 3.83, 1.13], "O40": [6.18, 10.58, 0.42], "O41": [1.2, 10.32, 9.92], "O42": [5.09, 10.1, 6.77], "O43": [4.25, 7.84, 4.95], "O44": [8.83, 5.07, 0.93], "O45": [7.49, 7.81, 7.13], "O47": [9.59, 6.44, 5.76], "O48": [10.67, 3.97, 5.95], "O49": [5.05, 3.51, 5.89], "O50": [4.2, 0.62, 6.02], "O51": [7.47, 5.75, 9.63], "O52": [8.73, 10.57, -0.02], "O53": [3.44, 1.93, 7.97], "O54": [5.92, 1.76, 3.78], "O55": [4.42, 5.62, 8.9], "O57": [2.78, 7.61, 10.26], "O59": [3.09, 0.28, 11.02], "O61": [7.12, 11.44, 4.54], "O62": [8.44, 2.06, 4.55], "O63": [9.25, 8.77, 9.18], "O64": [9.39, 0.43, 2.04], "O65": [7.12, 1.22, 0.88], "O67": [8.07, 7.55, 0.61], "Te69": [5.96, 4.91, 6.75], "Te70": [9.42, 6.63, 1.8], "Te71": [10.2, 0.85, 3.68], "Te72": [7.6, 9.38, 9.87], "Te75": [4.21, 7.42, 9.01], "Te76": [2.86, 1.41, 1.3], "Te77": [12.59, 4.81, 7.42], "Te78": [7.75, 11.36, 1.45], "Te79": [4.2, 9.79, 5.13], "Te81": [2.42, 6.89, 0.57], "Te82": [5.63, 7.19, 3.68], "Te83": [6.6, 6.05, 11.23], "Te84": [0.18, 3.75, 3.19], "Te85": [4.97, 3.31, 3.22], "Te87": [6.94, 1.43, 5.4], "Te88": [11.27, 6.7, 9.95], "Te89": [11.46, 1.65, 6.7], "Te90": [3.34, 3.82, 10.11], "Te91": [9.23, 4.72, 5.03], "Te92": [4.47, 0.26, 7.87], "Te94": [7.87, 3.49, 9.17], "Te95": [9.19, 7.35, 7.58], "Te96": [12.11, 10.31, 0.08], "Te98": [9.13, 12.1, 8.35], "Te99": [8.08, 3.0, 1.23], "Te101": [11.29, 2.73, 10.72], "Ta102": [3.02, 2.37, 5.98]}}, {"charge": "0", "unpaired_electrons": 1, "carriers": "some trapped elsewhere in the film", "formation_energy_in_r2scan_ev": -5.2, "bonds_of_the_added_Ta": "O at 1.77, O at 1.90, O at 1.94, O at 2.06, O at 2.13, O at 2.79 Å", "atoms_with_most_spin": [{"atom": "Te69", "spin": 0.63, "from_the_added_atom_angstrom": 4.0, "bonds": "O at 1.91, O at 2.08, O at 2.16 Å"}], "other_minima": [{"uncorrected_energy_over_this_in_hse06_ev": 0.08, "unpaired_electrons": 1}, {"uncorrected_energy_over_this_in_hse06_ev": 0.16, "unpaired_electrons": 1}], "unpaired_electrons_tried_in_either_method": [1], "starts": {"HSE06": 3, "r²SCAN": 15}, "largest_force_ev_per_angstrom": 0.019, "relaxed_positions_of_atoms_that_moved_over_0.15_angstrom": {"O1": [2.04, 4.53, 8.91], "O2": [6.5, 3.89, 2.14], "O5": [1.24, 1.17, 5.68], "O6": [5.96, 5.65, 4.78], "O7": [7.69, 10.8, 8.95], "O9": [0.4, 11.68, 7.9], "O11": [8.3, 6.65, 3.3], "O12": [6.9, 3.36, 10.91], "O14": [11.98, 0.45, 2.97], "O15": [9.58, 11.9, 7.22], "O16": [10.7, 5.28, 3.14], "O17": [0.53, 2.61, 7.97], "O18": [10.26, 2.05, 8.71], "O19": [0.14, 1.02, -0.16], "O20": [2.14, 3.82, 6.18], "O21": [10.17, 8.8, 6.45], "O22": [5.64, 7.82, -0.55], "O23": [9.09, 9.6, 4.23], "O24": [7.55, 1.65, 8.87], "O26": [10.41, 2.67, 3.39], "O27": [9.42, 2.5, 11.05], "O28": [6.08, 3.65, 8.27], "O29": [0.57, 8.22, 0.07], "O32": [8.35, 5.23, 6.88], "O34": [3.14, 10.95, 8.36], "O35": [6.41, 9.59, 4.5], "O37": [1.5, 5.35, 2.87], "O38": [11.95, 3.57, 1.26], "O39": [2.56, 9.53, 5.88], "O41": [1.22, 10.28, 10.0], "O43": [4.53, 7.9, 5.08], "O44": [8.76, 5.1, 0.94], "O45": [7.65, 7.93, 6.32], "O48": [10.77, 3.89, 5.98], "O49": [5.27, 3.29, 5.79], "O50": [4.12, 0.41, 5.98], "O51": [7.37, 5.77, 9.68], "O53": [3.31, 1.77, 7.83], "O54": [6.18, 1.86, 3.84], "O55": [4.55, 5.83, 8.94], "O59": [3.16, 0.21, 11.12], "O60": [1.75, 8.05, 3.26], "O61": [7.91, 11.9, 4.71], "O62": [8.26, 2.7, 5.69], "O64": [9.31, 0.5, 2.25], "O65": [7.16, 1.25, 0.89], "O67": [8.02, 7.56, 0.66], "O68": [11.6, 9.73, 2.09], "Te69": [5.47, 4.93, 6.75], "Te70": [9.41, 6.6, 1.89], "Te71": [10.31, 0.83, 3.77], "Te75": [4.18, 7.6, 9.06], "Te77": [12.56, 4.64, 7.28], "Te79": [4.35, 9.87, 5.11], "Te81": [2.26, 6.86, 0.5], "Te82": [5.65, 7.15, 3.71], "Te83": [6.5, 6.15, 11.28], "Te84": [0.1, 3.76, 3.28], "Te85": [4.96, 3.27, 3.27], "Te87": [6.77, 1.61, 5.67], "Te88": [11.17, 6.68, 9.75], "Te89": [11.09, 1.47, 7.08], "Te90": [3.28, 3.78, 10.09], "Te91": [9.21, 4.62, 5.26], "Te92": [4.42, 0.14, 7.86], "Te94": [7.73, 3.64, 9.18], "Te95": [9.13, 7.16, 7.13], "Te96": [12.09, 10.26, 0.1], "Te98": [9.14, 12.2, 9.01], "Te99": [8.04, 3.09, 1.27], "Te101": [11.24, 2.78, 10.69], "Ta102": [2.76, 2.05, 5.87]}}, {"charge": "−1", "unpaired_electrons": 0, "carriers": "some trapped elsewhere in the film", "lowest_of_the_charges_tried_at_fermi_levels": "above 2.70 eV", "formation_energy_in_r2scan_ev": -3.35, "correction_included_in_hse06_ev": 0.13, "bonds_of_the_added_Ta": "O at 1.80, O at 1.85, O at 1.91, O at 2.04, O at 2.13 Å", "trapped_pairs": [{"what": "a pair of electrons", "mainly_on": [{"atom": "Te75", "share": 0.64, "from_the_added_atom_angstrom": 6.6, "bonds": "O at 2.00, O at 2.11, O at 2.12 Å"}]}], "other_minima": [{"uncorrected_energy_over_this_in_hse06_ev": 0.11, "unpaired_electrons": 0}, {"uncorrected_energy_over_this_in_hse06_ev": 0.2, "unpaired_electrons": 0}, {"uncorrected_energy_over_this_in_hse06_ev": 0.69, "unpaired_electrons": 2}], "unpaired_electrons_tried_in_either_method": [0, 2], "starts": {"HSE06": 5, "r²SCAN": 21}, "largest_force_ev_per_angstrom": 0.021, "relaxed_positions_of_atoms_that_moved_over_0.15_angstrom": {"O1": [2.3, 4.46, 9.05], "O3": [2.05, 2.7, 11.34], "O4": [11.37, 5.07, 8.88], "O5": [1.25, 1.42, 5.73], "O6": [6.01, 6.05, 4.96], "O7": [7.83, 10.53, 8.94], "O8": [3.48, 2.39, 4.16], "O9": [0.42, 11.82, 7.8], "O11": [8.8, 6.34, 3.23], "O15": [9.25, 11.74, 6.85], "O17": [0.68, 2.69, 8.02], "O18": [10.22, 2.0, 8.47], "O19": [0.16, 1.04, 0.02], "O20": [2.42, 3.96, 6.28], "O22": [5.41, 7.75, -0.56], "O24": [7.72, 1.38, 9.04], "O25": [0.6, 7.71, 5.8], "O27": [9.47, 2.46, 10.95], "O28": [6.65, 3.42, 7.96], "O29": [0.66, 8.34, -0.11], "O30": [11.54, 10.2, 4.54], "O34": [3.07, 11.1, 8.24], "O36": [0.87, 5.73, 11.12], "O37": [1.76, 4.96, 2.82], "O38": [11.59, 3.77, 1.31], "O39": [2.38, 9.83, 5.74], "O41": [1.18, 10.36, 9.88], "O42": [4.98, 10.08, 6.75], "O44": [8.87, 5.1, 0.71], "O46": [4.66, 9.01, 2.34], "O50": [4.2, 0.53, 5.98], "O51": [7.36, 6.15, 9.36], "O53": [3.47, 1.86, 7.87], "O55": [4.92, 5.0, 9.61], "O57": [2.76, 7.12, 9.84], "O58": [3.58, 5.2, 0.36], "O59": [3.11, 0.25, 11.05], "O60": [1.58, 7.75, 3.03], "O63": [9.7, 8.79, 9.89], "O66": [2.79, 7.71, 7.38], "O67": [8.2, 7.82, 0.81], "O68": [11.44, 9.73, 1.9], "Te69": [6.19, 5.02, 6.73], "Te70": [9.47, 6.67, 1.56], "Te72": [7.97, 9.14, 10.36], "Te73": [1.35, 8.83, 7.12], "Te75": [4.28, 7.97, 8.86], "Te77": [12.77, 4.79, 7.52], "Te79": [4.17, 9.95, 5.02], "Te80": [1.52, 0.27, 9.49], "Te81": [2.63, 6.88, 0.32], "Te82": [5.59, 7.34, 3.66], "Te83": [6.17, 5.9, 10.74], "Te84": [0.53, 3.48, 3.21], "Te85": [5.03, 3.33, 3.21], "Te86": [0.93, 10.25, 3.17], "Te88": [11.35, 6.83, 9.86], "Te89": [11.29, 1.75, 6.91], "Te90": [3.51, 3.67, 10.26], "Te92": [4.47, 0.16, 7.83], "Te94": [8.12, 3.25, 9.15], "Te96": [12.01, 10.34, -0.06], "Te98": [9.28, 11.82, 8.68], "Te99": [8.09, 3.19, 1.19], "Ta102": [2.86, 2.19, 5.95]}}]}